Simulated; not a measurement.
{"subject": "Segregation of Ag to the coincidence interface of Ir(111) with β-Si3N4(0001)", "series": ["Guests at the coincidence interface of Ir(111) with β-Si3N4(0001), in which the guest changes", "Ag at the interfaces of Ir (fcc), in which the other material or the faces that meet changes"], "method": "Plane-wave PAW r²SCAN, at a cutoff of 570 eV, with no spin–orbit coupling, zero-point energy or entropy. The periodic cell has 293 sites and one guest for every 1.60 nm² of the interface, 13.6 Å from its images. Its size is fixed, and its second interface, whose atoms are held, is 10.9 Å away across the Ir. The learned potential PET-MAD proposed forms at the interface from 65 starts. r²SCAN relaxed 7 of those forms, mostly the likeliest to be lowest. The perfect crystal, in a cell of 108 sites, was searched likewise. The starts had the guest both on sites and in holes, and an atom that it replaces goes to the perfect crystal. A guest beside a vacancy wasn't tried, and a large one may lie lower there. Nor was it tried on the sites of the Si3N4 or inside that, where it may lie lower. Relaxations ran to 0.015 eV/Å, looser than the program's default, on 2 k-points with a Gaussian smearing of 0.25 eV. Each energy is a single point on 16 k-points, at a smearing of 0.15 eV, with a search for lower electronic states, extrapolated to no smearing. In those the program solves a few k-points and interpolates to the rest, which isn't its default, and the search's trials take a coarser mesh. The other cells' meshes are about as dense. The other methods are such single points on r²SCAN's lowest structures, scaled to their own volume of Ir: PBEsol (480 eV, lengths × 0.9959) and RPBE (480 eV, lengths × 1.011). Neighbours are an element's atoms up to 1.25 times as far as its nearest. A segregation energy is a form's energy less that of the guest's lowest form in the perfect crystal, so a negative one means that the interface binds it. Whether the guest would dissolve or precipitate isn't tested.", "known_errors": "In our tests on 6 cases at interfaces, twice the area moved the lowest segregation energy by 0.04 eV on average (8% of the mean size, and at most 0.11 eV), and the change in the work of separation by 0.07 eV on average (8% of the mean size, and at most 0.18 eV). Harder searches on other potentials found a form over 0.05 eV lower, in the bulk or at the interface, in none of 20 random cases, and on the faces in 4 of 20. None of those tests had a compound wire or SiO2. ", "lab_check": "Too few measurements could be compared to pass or fail our segregation energies at interfaces. Against the only one, a loosely measured enthalpy at Al's interface with Al₂O₃, r²SCAN bound the guest too weakly, by 57% of the measured size.", "clean_interface": {"method": "r²SCAN", "surface_cells_of_wire_and_partner": [25, 3], "angle_between_their_shortest_lattice_vectors_deg": 30.0, "wire_strain_percent": 0, "partner_principal_strains_percent": [3.2, 3.2], "wire_thickness_A": 10.9, "partner_thickness_A": 12.0, "wire_atoms_in_a_full_layer": 25, "wire_atoms_added_at_the_interface": 0, "wires_outer_layers": [{"atoms": 25, "spacing_from_the_partners_first_layer_A": 2.03}], "pairs_across_the_interface": {"Ir-N": {"shortest_A": 2.04, "within_2.54_A": {"pairs_per_nm2": 9.4, "mean_A": 2.15}}, "Ir-Si": {"shortest_A": 2.26, "within_3.02_A": {"pairs_per_nm2": 13.7, "mean_A": 2.55}}}, "work_of_separation_J_m2": 2.36, "work_of_parting_one_layer_within_the_wire_J_m2": 4.24, "found_by": "learned potentials' searches over translations and the number of the wire's atoms, with the lowest forms relaxed in r²SCAN. The orientation and termination were chosen, and the interface was kept sharp."}, "in_the_perfect_crystal": [{"form": "in place of Ir", "r²SCAN": {"site_without_the_guest": {"neighbours": "12 Ir at a mean 2.72 Å", "Voronoi_volume_A3": 14.2}, "guest_to_neighbours_A": {"Ir": [2.76, 2.76, 2.76, 2.76, 2.76, 2.76, 2.76, 2.76, 2.76, 2.76, 2.76, 2.76]}, "guest_Voronoi_volume_A3": 14.9, "largest_move_of_the_host_A": 0.04, "guest_Bader_charge_e": 0.2}}], "at_the_interface": [{"form": "in place of Ir, 1.1 Å from the plane", "such_places_per_nm2": 0.62, "r²SCAN": {"site_without_the_guest": {"neighbours": "9 Ir at a mean 2.69 Å, 4 N at a mean 3.37 Å and 5 Si at a mean 3.89 Å", "Voronoi_volume_A3": 16.2}, "guest_off_that_site_A": 0.4, "guest_to_neighbours_A": {"Ir": [2.66, 2.66, 2.79, 2.8, 2.81, 2.85, 2.95, 3.02, 3.02], "N": [2.86, 3.07, 3.11, 3.38], "Si": [3.24, 3.36, 3.51, 3.88, 3.99]}, "guest_Voronoi_volume_A3": 16.9, "largest_move_of_the_host_A": 0.07, "guest_Bader_charge_e": 0.27, "segregation_energy_eV": -1.42}}, {"form": "in place of Ir, 1.1 Å from the plane", "such_places_per_nm2": 0.62, "r²SCAN": {"site_without_the_guest": {"neighbours": "9 Ir at a mean 2.69 Å and 4 N at a mean 3.49 Å", "Voronoi_volume_A3": 16.5}, "guest_off_that_site_A": 0.45, "guest_to_neighbours_A": {"Ir": [2.67, 2.69, 2.8, 2.81, 2.82, 2.89, 3.0, 3.04, 3.04], "N": [2.78, 3.04, 3.3], "Si": [3.35, 3.47, 3.52, 3.89, 3.91, 4.03, 4.1]}, "guest_Voronoi_volume_A3": 17.5, "largest_move_of_the_host_A": 0.07, "guest_Bader_charge_e": 0.27, "segregation_energy_eV": -1.38}}, {"form": "in place of Ir, 1.1 Å from the plane (the roomiest site)", "such_places_per_nm2": 0.62, "r²SCAN": {"site_without_the_guest": {"neighbours": "9 Ir at a mean 2.67 Å, 3 N at a mean 3.32 Å and 2 Si at a mean 3.48 Å", "Voronoi_volume_A3": 16.7}, "guest_off_that_site_A": 0.45, "guest_to_neighbours_A": {"Ir": [2.66, 2.72, 2.72, 2.77, 2.77, 2.8, 3.01, 3.05, 3.06], "N": [2.82, 3.17, 3.19], "Si": [3.1, 3.32]}, "guest_Voronoi_volume_A3": 18.1, "largest_move_of_the_host_A": 0.07, "guest_Bader_charge_e": 0.27, "segregation_energy_eV": -1.3}}, {"form": "in place of Ir, 0.9 Å from the plane", "such_places_per_nm2": 0.62, "r²SCAN": {"site_without_the_guest": {"neighbours": "1 N at a mean 2.37 Å and 9 Ir at a mean 2.74 Å", "Voronoi_volume_A3": 15.5}, "guest_off_that_site_A": 0.34, "guest_to_neighbours_A": {"N": [2.52], "Ir": [2.67, 2.71, 2.81, 2.81, 2.82, 2.92, 3.02, 3.03, 3.05], "Si": [3.21, 3.29, 3.55, 3.59]}, "guest_Voronoi_volume_A3": 17.0, "largest_move_of_the_host_A": 0.33, "guest_Bader_charge_e": 0.29, "segregation_energy_eV": -1.21}}, {"form": "in place of Ir, 1.0 Å from the plane", "such_places_per_nm2": 0.62, "r²SCAN": {"site_without_the_guest": {"neighbours": "1 Si at a mean 2.52 Å, 9 Ir at a mean 2.72 Å and 4 N at a mean 3.44 Å", "Voronoi_volume_A3": 15.7}, "guest_to_neighbours_A": {"Si": [2.58], "Ir": [2.73, 2.75, 2.76, 2.79, 2.82, 2.84, 2.9, 2.93, 2.94], "N": [2.89, 2.96, 3.47]}, "guest_Voronoi_volume_A3": 17.0, "largest_move_of_the_host_A": 0.21, "guest_Bader_charge_e": 0.19, "segregation_energy_eV": -1.08}}, {"form": "interstitial, 1.5 Å from the plane, towards the Si3N4", "such_places_per_nm2": 0.62, "r²SCAN": {"nearest_site_of_the_clean_cell_A": 2.52, "guest_to_neighbours_A": {"N": [2.47, 2.55, 2.6, 2.67, 2.82, 2.92], "Ir": [2.73, 3.17], "Si": [2.86, 2.97, 3.0, 3.02, 3.09, 3.33, 3.52]}, "guest_Voronoi_volume_A3": 16.9, "largest_move_of_the_host_A": 0.06, "guest_Bader_charge_e": 0.51, "segregation_energy_eV": -1.05}}, {"form": "in place of Ir, 1.3 Å from the plane (the tightest site)", "such_places_per_nm2": 0.62, "r²SCAN": {"site_without_the_guest": {"neighbours": "1 Si at a mean 2.26 Å, 9 Ir at a mean 2.67 Å and 2 N at a mean 2.92 Å", "Voronoi_volume_A3": 13.4}, "guest_to_neighbours_A": {"Si": [2.28], "Ir": [2.62, 2.68, 2.7, 2.71, 2.71, 2.73, 2.74, 2.79, 2.88], "N": [2.79, 2.81]}, "guest_Voronoi_volume_A3": 14.0, "largest_move_of_the_host_A": 0.1, "guest_Bader_charge_e": -0.14, "segregation_energy_eV": -0.04}}], "lowest_form": {"segregation_energy_eV": {"r²SCAN": -1.42, "PBEsol": -1.39, "RPBE": -1.34}, "agreement": "The methods agree on the sign. In r²SCAN, PBEsol and RPBE the interface binds the guest. They span 0.08 eV, or 6% of the largest."}, "cohesion": {"method": "The cell is parted between its two materials by 13 Å of vacuum, with a dipole correction, and relaxed. The change in the work of separation is the guest's energy on the faces less that in its lowest form at the interface (Rice and Wang's measure), so a positive one strengthens it and a negative one embrittles it. This is ideal brittle parting, with no plasticity, and it matters only as far as the guest gathers there. r²SCAN relaxed 9 of the potential's forms on the faces. The two materials stay joined at the cell's second interface.", "lab_check": "This sort missed its lab check, of the sign of a guest's effect on adhesion. With the guest in the lowest form that counted on either face, r²SCAN (in some cases r²SCAN+rVV10) had the right sign in 12 of 13 cases where it lowers a measured adhesion, and in 6 of 11 where it raises one (3 of 11 before we found values on oxides' faces unsound, and stopped counting them). With the guest kept on the wire's face those were 9 of 13 and 9 of 11. Most of the measurements are loose, and a bare face can be far more reactive than a real one.", "doubts": ["Some of these results are doubtful; see the notes after them."], "with_the_guest_on_the_face_of_the_wire": {"form": "added, 2.2 Å beyond the outermost plane of the face of Ir", "r²SCAN": {"guest_to_neighbours_A": {"Ir": [2.73, 2.73, 2.74]}, "largest_move_of_the_host_A": 0.04, "guest_Bader_charge_e": 0.25, "change_in_work_function_eV": -0.49, "segregation_energy_eV": -1.47}, "change_in_work_of_separation_eV_per_guest": {"r²SCAN": -0.05, "PBEsol": 0.03, "RPBE": -0.32}, "at_this_coverage": {"r²SCAN": {"J_m2": -0.01, "percent_of_the_clean_work": -0.2}}, "agreement": "In RPBE it lowers the work of separation of the interface. In r²SCAN and PBEsol the value is within 0.05 eV of zero. They span 0.35 eV, or 109% of the largest."}, "with_the_guest_on_the_face_of_the_other_material": {"form": "added, 0.2 Å beyond the outermost plane of the face of Si3N4", "r²SCAN": {"guest_to_neighbours_A": {"N": [2.36, 2.38, 2.43], "Si": [2.73, 2.9, 2.94, 3.27, 3.29, 3.31]}, "largest_move_of_the_host_A": 0.33, "guest_Bader_charge_e": 0.51, "change_in_work_function_eV": -0.4, "segregation_energy_eV": -0.93}, "change_in_work_of_separation_eV_per_guest": {"r²SCAN": 0.49, "PBEsol": 0.57, "RPBE": 0.51}, "at_this_coverage": {"r²SCAN": {"J_m2": 0.05, "percent_of_the_clean_work": 2.1}}, "agreement": "The methods agree on the sign. In r²SCAN, PBEsol and RPBE it raises the work of this parting, which isn't the easiest. They span 0.08 eV, or 14% of the largest."}, "notes_on_the_results": {"doubts": ["So its faces are metastable, and the value of a guest that disturbs them is unsure by up to about 0.8 eV.", "The bare Si3N4 is rough and soft. "]}}, "structure": {"about": "The lowest form at the interface, relaxed in r²SCAN, in Å, from the guest outwards. The interface is normal to z.", "cell": [[13.593, 0.0, 0.0], [-6.797, 11.772, 0.0], [-0.662, -0.207, 22.904]], "atoms": "Ag 0.00 0.00 0.00; Ir -2.64 -0.03 -0.32; Ir 2.65 -0.08 -0.26; Ir 1.29 -2.47 -0.08; Ir -1.40 2.40 -0.34; Ir -1.38 -2.42 -0.39; Ir 1.36 2.47 -0.33; N 2.25 0.08 1.77; Ir 1.32 0.79 -2.52; Ir -0.06 -1.56 -2.59; Ir -1.41 0.80 -2.55; N -2.50 0.32 1.76; N -0.24 -0.96 2.94; Si 0.06 2.75 1.71; Si -1.37 0.41 3.04; N -0.36 -3.13 1.22; Si 1.55 -0.80 3.05; N -0.37 1.87 3.14; N 1.88 2.87 1.76; Si 3.09 1.57 1.75; Ir 2.63 -1.60 -2.40; Si -0.97 -2.56 2.90; Ir -0.06 3.15 -2.51; Ir -2.70 -1.51 -2.58; Si -4.14 0.82 1.67; N 2.24 -2.43 3.14; Si 2.73 -3.26 1.71; Ir 4.04 2.26 -0.33; Ir -4.02 -2.36 -0.57; Ir 4.06 -2.36 -0.24; Ir -4.10 2.29 -0.33; N -2.76 -2.45 3.01; Ir 4.00 0.76 -2.48; N -0.33 4.41 1.79; Ir -0.21 -4.79 -0.07; Ir -0.11 4.80 -0.23; Ir 1.27 -3.94 -2.54; Ir 2.66 3.15 -2.58; Ir -2.78 3.13 -2.57; Ir -4.13 0.78 -2.56; Si -3.95 -2.39 1.70; Ir -1.43 -3.93 -2.59; N 2.00 0.04 4.54; Ir -0.06 1.58 -4.72; Ir 1.31 -0.80 -4.74; Ir -1.41 -0.78 -4.79; N -2.33 0.44 4.53; Si 0.20 2.73 4.56; N -4.99 -0.81 1.75; N 4.03 1.60 3.21; Ir -5.40 -0.09 -0.34; Ir 5.45 0.05 -0.24; Ir 2.56 -4.80 -0.41; Ir -2.79 4.68 -0.35; Ir 2.60 4.84 -0.49; Ir -2.81 -4.74 -0.44; Si 2.71 4.52 1.76; N -0.51 -3.47 4.40; Ir 2.65 1.54 -4.76; Si 3.01 1.50 4.59; Ir -0.07 -3.14 -4.77; N 2.26 -4.97 1.73; Ir -2.78 1.56 -4.77; N 1.96 2.92 4.56; N -4.60 1.63 3.14; N 4.49 -3.47 1.63; N -0.27 -1.00 5.93; Si -1.32 0.43 5.96; Ir 5.35 -1.56 -2.52; Si -4.09 0.65 4.52; Ir 3.99 -3.93 -2.51; Si -0.93 5.24 3.14; Si 0.71 -5.89 1.77; Si 1.49 -0.82 5.96; Ir 1.23 5.53 -2.55; Ir -1.42 5.52 -2.49; N 5.97 0.23 1.76; Ir 3.99 -0.80 -4.72; Ir 2.65 -3.14 -4.71; Si 2.72 -3.31 4.56; N -0.29 1.88 6.01; Ir 1.28 3.93 -4.75; Ir -5.51 -1.59 -2.61; Ir -4.15 -3.95 -2.62; Ir -1.44 3.93 -4.75; Si -3.75 -2.45 4.50; N -0.48 4.36 4.59; Ir -4.15 -0.79 -4.75; Ir -2.79 -3.14 -4.79; Si -0.99 -2.62 5.90; Si -3.53 5.29 1.74; N -4.80 -0.99 4.47; N 2.18 5.40 3.17; Si 5.74 1.29 3.08; N -2.68 5.31 3.22; Si 0.21 -5.09 4.53; N 2.22 -2.44 6.00; Ir -5.52 3.13 -2.56; Ir -0.04 0.03 -6.92; N -5.06 4.39 1.91; N 1.99 -4.93 4.51; N -2.76 -2.46 5.93; Si 2.69 4.54 4.59; Si -5.40 3.18 3.15; Ir 5.33 -4.67 -0.26; Ir 6.74 -2.33 -0.39; Ir -5.52 4.55 -0.26; Si 6.87 -1.23 1.72; Si 5.49 -3.49 3.08; Ir -6.87 2.34 -0.41; N 4.48 -3.49 4.53; Ir 5.36 1.56 -4.73; Ir -4.17 5.46 -2.56; Ir -6.85 0.75 -2.51; Ir 1.27 -5.50 -4.73; Ir 4.03 3.92 -4.77; N 4.02 1.48 6.02; Ir -1.40 -5.50 -4.76; Ir 1.30 2.36 -6.93; Ir -4.17 3.90 -4.77; Ir -5.51 1.55 -4.76; Ir 1.32 -2.32 -6.98; Ir -1.41 2.36 -6.95; Ir -1.42 -2.33 -7.00; N 6.51 -2.09 3.17; Ir -2.82 -0.03 -7.00; Ir 2.66 0.02 -7.10; N -4.57 1.50 5.98; N 2.00 0.04 7.41; N 6.28 0.44 4.54; N -2.31 0.45 7.40; N -4.83 3.99 4.60; Ir 5.37 -3.15 -4.76; Si 0.22 2.74 7.45; Si -0.99 5.23 6.01; Si -3.76 5.40 4.60; N -0.51 -3.48 7.37; Si 3.03 1.49 7.46; Ir 6.72 -3.95 -2.51; N -7.11 2.90 3.03; Ir 6.71 -0.79 -4.76; N 1.99 2.92 7.48; Ir 4.00 -5.51 -4.72; Ir 4.00 2.34 -6.93; Ir 4.03 -2.36 -6.93; Ir -0.09 -4.69 -6.96; N 2.22 5.41 6.03; Si 5.79 1.31 5.97; N -0.30 -5.93 5.99; Si 7.02 -1.18 4.55; Ir -4.16 2.33 -6.98; Ir -4.15 -2.31 -7.00; Si -4.08 0.62 7.40; Ir -0.05 4.68 -7.09; N -2.77 5.40 6.03; Si 2.71 -3.30 7.45; Si -5.31 3.12 6.01; Si -3.75 -2.44 7.38; N -0.52 4.35 7.44; N 6.50 -4.92 3.09; Ir 5.34 -0.01 -6.94; Ir 2.65 -4.71 -6.91; Ir 2.66 4.69 -6.95; Si 5.47 -3.49 5.98; Ir -2.79 4.68 -6.95; N -4.80 -1.00 7.38; Ir -2.77 -4.73 -6.97; Ir -5.46 -0.03 -7.00; N -0.27 -1.01 8.87; Si -1.31 0.44 8.83; Si 1.50 -0.81 8.85; Si 0.22 -5.10 7.43; N 6.51 -2.04 5.98; N -0.28 1.89 8.90; Ir -6.90 5.48 -2.40; Si 2.71 4.55 7.46; N 1.99 -4.92 7.46; Ir -8.23 3.14 -2.54; Ir -1.48 0.78 -9.06; Ir -6.87 3.93 -4.77; Si -1.00 -2.64 8.83; Ir 0.02 -1.49 -9.17; Ir 8.13 -4.56 -0.15; N 4.48 -3.46 7.43; N 2.20 -2.43 8.88; Ir 1.42 0.86 -9.35; Ir -8.35 4.62 -0.17; N -2.76 -2.45 8.82; N -4.79 -3.89 7.41; N -7.08 5.73 3.17; N -4.79 3.97 7.45; N 8.74 -3.88 1.75; N 6.28 0.44 7.41; N -7.08 2.94 5.99; Ir 2.73 -1.66 -9.21; Si -8.16 4.33 3.13; Ir -0.10 3.05 -9.27; Ir -2.78 -1.58 -9.30; N 4.02 1.48 8.90; Ir 8.08 -3.15 -4.78; Ir 6.71 -5.51 -4.79; Si -3.76 5.42 7.47; Ir 2.65 3.13 -9.10; Ir 1.32 -3.92 -9.10; Ir 6.74 -2.38 -7.00; Ir 5.38 -4.75 -6.97; Si 8.25 -4.76 3.11; Ir -6.89 2.34 -6.91; Ir -1.39 -3.90 -9.17; N -4.57 1.49 8.84; Ir -5.55 4.71 -6.96; Ir -2.83 3.15 -9.15; N 6.52 -4.92 5.99; Ir 4.10 0.78 -9.30; Ir -4.15 0.79 -9.30; Si 7.02 -1.18 7.41; N -9.16 4.41 1.78; Si -1.00 5.22 8.87; N 1.94 0.14 10.26; N -2.34 0.46 10.22; N 8.81 -3.89 4.54; N 2.23 5.41 8.90; Ir -4.12 -3.88 -9.06; Ir 3.99 -3.96 -9.08; Si 0.25 2.73 10.37; Ir 5.37 -1.63 -9.16; N -2.76 5.42 8.90; Si -5.28 3.11 8.89; Ir -1.55 5.45 -9.21; Ir 1.30 5.33 -9.36; N -0.57 -3.57 10.28; Si 3.03 1.52 10.37; Ir -5.52 -1.58 -9.30; Si 5.47 -3.47 8.87; Si -8.12 4.38 6.00; Si -4.08 0.57 10.26; N 1.99 2.93 10.48; N -9.13 4.38 4.59; N -0.40 4.36 10.28; N 6.52 -2.04 8.84; Si -3.80 -2.42 10.25; Ir 5.23 3.19 -9.37; Ir -5.63 3.16 -9.15; Si 2.66 -3.26 10.38; Si -0.77 0.65 -11.21; Si 8.29 -4.74 5.98; N 0.21 -0.88 -11.28; N 0.36 2.01 -11.14; Ir -9.57 5.49 -2.60; N -4.80 -1.00 10.23; Ir -6.85 0.73 -9.04; Ir -4.17 5.51 -9.08; Si 1.99 -0.52 -11.26; Si -0.52 -2.53 -11.23; Si 0.22 -5.16 10.37; Si 2.68 4.53 10.37; N -2.19 -2.16 -11.24; Ir 8.10 -4.74 -6.93; N 4.44 -3.36 10.31; N 1.99 -4.92 10.46; N -7.07 2.94 8.91; N 2.73 -2.04 -11.28; Ir -8.25 4.69 -7.11; Si -7.80 1.31 8.84; N -4.77 -3.86 10.23; Ir 9.46 -5.52 -4.78; N -3.94 1.56 -11.23; N -4.68 3.95 10.32; N 6.51 -4.92 8.90; Ir 6.76 -4.05 -9.16; N 4.78 1.71 -11.14; Si -3.71 5.44 10.40; Si -4.43 3.20 -11.20; Si 7.07 -1.16 10.26; Si -0.18 5.55 -11.26; N -9.11 4.39 7.43; N -7.29 0.41 10.23; N -7.07 5.80 8.87; N -1.87 5.65 -11.27; Ir -6.83 5.60 -9.22; Si -8.12 4.37 8.86; N 2.82 5.69 -11.14; Si 8.29 -4.74 8.84; Si 6.13 -3.03 -11.21; N -6.23 3.03 -11.26; Si -7.06 1.41 -11.21; N 7.31 -1.79 -11.23; N 7.19 -4.51 -11.27; Si -7.44 4.38 -11.26; N -6.50 5.80 -11.29; N -9.17 4.28 10.27; Ir -9.64 5.56 -9.28; Si 9.00 -4.42 -11.21"}, "run_times": ["relaxations with the learned potential PET-MAD, which propose the guest's sites, 3 runs (108 to 293 atoms): 192 to 587 s each on 16 vCPUs (AMD EPYC, Intel Xeon).", "r²SCAN relaxation, 4 runs (108 to 109 atoms): 135 to 880 s each on 8 vCPUs (AMD EPYC).", "r²SCAN single point, with a search for lower electronic states, in the DFT code (108 atoms): 302 s on 16 vCPUs (AMD EPYC).", "r²SCAN single point, with a search for lower electronic states, in the DFT code, 3 runs (108 to 293 atoms): 45 to 166 s each on one H200.", "PBEsol stresses of the perfect crystal, for its lattice, in the DFT code (1 atoms): 5 s on 16 vCPUs (AMD EPYC).", "PBEsol single point, with a search for lower electronic states, in the DFT code (108 atoms): 155 s on 16 vCPUs (AMD EPYC).", "PBEsol single point, with a search for lower electronic states, in the DFT code, 3 runs (108 to 293 atoms): 21 to 77 s each on one H200.", "RPBE stresses of the perfect crystal, for its lattice, in the DFT code (1 atoms): 5 s on 16 vCPUs (AMD EPYC).", "RPBE single point, with a search for lower electronic states, in the DFT code (108 atoms): 186 s on 16 vCPUs (AMD EPYC).", "RPBE single point, with a search for lower electronic states, in the DFT code, 3 runs (108 to 293 atoms): 22 to 73 s each on one H200.", "r²SCAN relaxation, 2 runs (293 atoms): 17 to 26 s each on one H200.", "r²SCAN relaxation, 8 runs (293 to 294 atoms): 316 to 790 s each on 16 vCPUs (AMD EPYC, AMD EPYC 9755, Intel Xeon).", "r²SCAN single point, with a search for lower electronic states, in the DFT code, 11 runs (293 to 294 atoms): 105 to 205 s each on one H100.", "PBEsol single point, with a search for lower electronic states, in the DFT code, 4 runs (293 to 294 atoms): 46 to 111 s each on one H100.", "RPBE single point, with a search for lower electronic states, in the DFT code, 4 runs (293 to 294 atoms): 47 to 104 s each on one H100.", "r²SCAN relaxation, 10 runs (293 to 294 atoms): 19 to 52 s each on one H100."]}